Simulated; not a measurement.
{"formula": "Rb2TeSe2", "space_group": "Cmc2_1", "property": "shifts of the vibrations at Γ with pressure", "method": {"name": "harmonic modes at Γ, from force constants by displacements in r²SCAN+rVV10, in cells with 2% less and more volume, with the shape and atoms relaxed", "program": "The DFT code, with our own scripts for the modes and their slopes", "known_error": "In our tests on 14 insulators without moments, half of 62 measured slopes, all under 10 cm⁻¹ per GPa, were met within 0.4, and nine in ten within 1.1."}, "notes": ["A Grüneisen parameter is −d ln ν/d ln V, and a slope is that times the frequency over the bulk modulus, both at zero pressure and 0 K.", "Under 50 cm⁻¹ neither a Grüneisen parameter nor a slope counts as a value, since a small error in the forces can change them much.", "In our tests, two codes' Grüneisen parameters differed by up to 0.15 for lines above 170 cm⁻¹, and mostly by up to 0.4 for those from 90 to 150, and none under 90 was compared. For a line near 90 cm⁻¹ that pressure softens fast, they were −5.9 and −4.4.", "Polar modes are taken at their transverse frequencies.", "The values leave out spin–orbit coupling.", "The remaining notes are on the crystal's structure and ground state.", "Without spin–orbit coupling, a narrow gap in r²SCAN+rVV10 of a compound of Sb, Te, Hg or Tl can be too wide as well as too narrow."], "structure": {"cell": {"a": 7.917, "b": 10.927, "c": 7.972}, "sites": [["Rb", "4a", 0, 0.0767, 0], ["Rb", "4a", 0, 0.3996, 0.2], ["Te", "4a", 0, 0.279, 0.6419], ["Se", "8b", 0.2544, 0.1609, 0.3386]], "relaxed_in": "r²SCAN+rVV10", "starting_structure": "a calculated one from the Materials Cloud three-dimensional crystals database, as copied in the data set Massive Atomic Diversity"}, "values": {"highest_mode_slope_cm-1_per_GPa": -0.1, "highest_mode_gruneisen_parameter": -0.01, "least_gruneisen_parameter_of_modes_from_50_cm-1": -0.81, "modes": [{"frequency_cm-1": 44, "symmetry": "B1", "allowed_in": "Raman and infrared", "gruneisen_parameter": null, "slope_cm-1_per_GPa": null, "kinetic_energy_and_motion": "Se 47%, Rb 44%"}, {"frequency_cm-1": 49, "symmetry": "A2", "allowed_in": "Raman", "gruneisen_parameter": null, "slope_cm-1_per_GPa": null, "kinetic_energy_and_motion": "Rb 70%, Se 21%"}, {"frequency_cm-1": 50, "symmetry": "A1", "allowed_in": "Raman and infrared", "gruneisen_parameter": null, "slope_cm-1_per_GPa": null, "kinetic_energy_and_motion": "Se 45%, Rb 31%, Te 24%; shifts TeSe₂ groups"}, {"frequency_cm-1": 53, "symmetry": "B1", "allowed_in": "Raman and infrared", "gruneisen_parameter": 1.2, "slope_cm-1_per_GPa": 3.6, "kinetic_energy_and_motion": "Rb 42%, Se 36%, Te 22%"}, {"frequency_cm-1": 55, "symmetry": "B2", "allowed_in": "Raman and infrared", "gruneisen_parameter": 1.5, "slope_cm-1_per_GPa": 4.7, "kinetic_energy_and_motion": "Te 49%, Rb 36%"}, {"frequency_cm-1": 56, "symmetry": "A2", "allowed_in": "Raman", "gruneisen_parameter": 2.2, "slope_cm-1_per_GPa": 6.8, "kinetic_energy_and_motion": "Rb 59%, Se 23%, Te 19%"}, {"frequency_cm-1": 60, "symmetry": "A2", "allowed_in": "Raman", "gruneisen_parameter": 1.7, "slope_cm-1_per_GPa": 5.7, "kinetic_energy_and_motion": "Se 35%, Te 33%, Rb 32%"}, {"frequency_cm-1": 67, "symmetry": "A1", "allowed_in": "Raman and infrared", "gruneisen_parameter": 2.3, "slope_cm-1_per_GPa": 8.4, "kinetic_energy_and_motion": "Rb 89%"}, {"frequency_cm-1": 75, "symmetry": "A1", "allowed_in": "Raman and infrared", "gruneisen_parameter": 2.0, "slope_cm-1_per_GPa": 8.4, "kinetic_energy_and_motion": "Rb 97%"}, {"frequency_cm-1": 76, "symmetry": "B2", "allowed_in": "Raman and infrared", "gruneisen_parameter": 0.9, "slope_cm-1_per_GPa": 3.8, "kinetic_energy_and_motion": "Rb 80%, Se 18%"}, {"frequency_cm-1": 78, "symmetry": "B2", "allowed_in": "Raman and infrared", "gruneisen_parameter": 2.3, "slope_cm-1_per_GPa": 9.9, "kinetic_energy_and_motion": "Rb 88%"}, {"frequency_cm-1": 80, "symmetry": "A1", "allowed_in": "Raman and infrared", "gruneisen_parameter": 1.7, "slope_cm-1_per_GPa": 7.3, "kinetic_energy_and_motion": "Se 45%, Rb 32%, Te 23%"}, {"frequency_cm-1": 81, "symmetry": "A2", "allowed_in": "Raman", "gruneisen_parameter": 2.3, "slope_cm-1_per_GPa": 10.2, "kinetic_energy_and_motion": "Se 80%, Rb 19%; turns TeSe₂ groups"}, {"frequency_cm-1": 84, "symmetry": "B1", "allowed_in": "Raman and infrared", "gruneisen_parameter": 2.4, "slope_cm-1_per_GPa": 11.2, "kinetic_energy_and_motion": "Se 53%, Rb 46%"}, {"frequency_cm-1": 88, "symmetry": "A1", "allowed_in": "Raman and infrared", "gruneisen_parameter": 1.4, "slope_cm-1_per_GPa": 6.6, "kinetic_energy_and_motion": "Te 54%, Rb 28%, Se 18%"}, {"frequency_cm-1": 91, "symmetry": "A2", "allowed_in": "Raman", "gruneisen_parameter": 2.0, "slope_cm-1_per_GPa": 10.1, "kinetic_energy_and_motion": "Se 79%, Rb 21%; turns TeSe₂ groups"}, {"frequency_cm-1": 91, "symmetry": "B2", "allowed_in": "Raman and infrared", "gruneisen_parameter": 2.0, "slope_cm-1_per_GPa": 10.2, "kinetic_energy_and_motion": "Rb 50%, Se 32%, Te 17%"}, {"frequency_cm-1": 100, "symmetry": "B1", "allowed_in": "Raman and infrared", "gruneisen_parameter": 2.0, "slope_cm-1_per_GPa": 10.9, "kinetic_energy_and_motion": "Se 70%, Rb 30%; turns TeSe₂ groups"}, {"frequency_cm-1": 104, "symmetry": "B2", "allowed_in": "Raman and infrared", "gruneisen_parameter": 1.7, "slope_cm-1_per_GPa": 9.9, "kinetic_energy_and_motion": "Rb 68%, Se 26%"}, {"frequency_cm-1": 105, "symmetry": "A1", "allowed_in": "Raman and infrared", "gruneisen_parameter": 1.4, "slope_cm-1_per_GPa": 8.2, "kinetic_energy_and_motion": "Rb 48%, Te 27%, Se 24%"}, {"frequency_cm-1": 116, "symmetry": "B2", "allowed_in": "Raman and infrared", "gruneisen_parameter": 1.5, "slope_cm-1_per_GPa": 9.7, "kinetic_energy_and_motion": "Te 49%, Se 44%; turns TeSe₂ groups"}, {"frequency_cm-1": 119, "symmetry": "A1", "allowed_in": "Raman and infrared", "gruneisen_parameter": 1.4, "slope_cm-1_per_GPa": 9.1, "kinetic_energy_and_motion": "Se 61%, Rb 37%"}, {"frequency_cm-1": 127, "symmetry": "B2", "allowed_in": "Raman and infrared", "gruneisen_parameter": 1.4, "slope_cm-1_per_GPa": 9.7, "kinetic_energy_and_motion": "Se 54%, Rb 33%"}, {"frequency_cm-1": 184, "symmetry": "B1", "allowed_in": "Raman and infrared", "gruneisen_parameter": -0.81, "slope_cm-1_per_GPa": -8.2, "kinetic_energy_and_motion": "Se 60%, Te 40%; stretches Te–Se antisymmetrically"}, {"frequency_cm-1": 195, "symmetry": "A1", "allowed_in": "Raman and infrared", "gruneisen_parameter": -0.64, "slope_cm-1_per_GPa": -6.8, "kinetic_energy_and_motion": "Se 68%, Te 32%; stretches Te–Se symmetrically"}, {"frequency_cm-1": 205, "symmetry": "A2", "allowed_in": "Raman", "gruneisen_parameter": -0.14, "slope_cm-1_per_GPa": -1.6, "kinetic_energy_and_motion": "Se 62%, Te 38%; stretches Te–Se antisymmetrically"}, {"frequency_cm-1": 216, "symmetry": "B2", "allowed_in": "Raman and infrared", "gruneisen_parameter": -0.01, "slope_cm-1_per_GPa": -0.1, "kinetic_energy_and_motion": "Se 68%, Te 32%; stretches Te–Se symmetrically"}], "bulk_modulus_GPa": 18, "percent_change_of_axes_for_1_percent_of_volume": {"a": 0.29, "b": 0.35, "c": 0.37}}, "ground_state": {"method": "r²SCAN+rVV10", "program": "dft", "energy_above_hull_meV_per_atom": 0, "magnetic_order": "none"}, "notes_on_the_results": {"notes": ["A separate calculation of its harmonic spectrum, by frozen waves, found no imaginary mode at its own wavevectors."]}, "run_times": {"this_property": ["r²SCAN+rVV10 relaxation in a fixed cell, 6 runs (10 atoms, 128 k-points): from 12 s (1 step) to 27 s (5 steps) on 16 vCPUs (AMD EPYC), summing to 1.9 min.", "r²SCAN+rVV10 finite-difference Γ-point phonons with their ground state, 4 runs (10 atoms): from 94 s (60 k-points) to 7.3 min (300 k-points) on 16 vCPUs, summing to 17 min.", "Together these used 5.0 vCPU-hours."]}}